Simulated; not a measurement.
{"formula": "Ti4VGa5", "space_group": "P4/mmm", "property": "relaxed structure and formation energy", "method": {"name": "r²SCAN", "program": "dft", "known_error": "On magnetic metals in our tests, it missed measured formation enthalpies by 0.08 eV per atom and volumes by 2% on average. Its competing phases and elements may have used any of our builds. Put on one zero, their energies agreed within 0.13 meV per atom in nine of ten, but about one magnetic run in fifty ended in another state."}, "notes": ["A learned potential took the relaxation's first steps, and DFT finished it. No distortion of lower symmetry was looked for, except any that an order of spins or orbitals brings, so the crystal may be unstable against one.", "The hull is built from a list of measured and predicted phases of these elements, in the same method. Most of those were relaxed by a learned potential and then loosely by DFT, which in a few left the potential's cell as it was.", "In our tests the cohesive energies of 22 transition metals missed by 0.4 eV per atom on average, and a compound carries its elements' errors in proportion.", "The states at the Fermi level are averaged over about 0.1 eV.", "A label such as Ti1 counts that element's sites, in the structure's order.", "The formation energy is relative to ω-Ti (lower in r²SCAN than its usual form), bcc V and α-Ga.", "Our list of phases has no other structure of this formula, so none was compared."], "caution": "Some of these results are doubtful; see the notes after them.", "structure": {"cell": {"a": 2.774, "c": 19.774}, "sites": [["Ti", "2g", 0, 0, 0.1982], ["Ti", "2g", 0, 0, 0.399], ["V", "1a", 0, 0, 0], ["Ga", "1d", 0.5, 0.5, 0.5], ["Ga", "2h", 0.5, 0.5, 0.097], ["Ga", "2h", 0.5, 0.5, 0.2987]], "relaxed_in": "r²SCAN", "before_relaxation": {"source": "a calculated one from the Alexandria database", "space_group": "P4/mmm", "cell": {"a": 2.776, "c": 19.916}, "sites": [["Ti", "2g", 0, 0, 0.1975], ["Ti", "2g", 0, 0, 0.3986], ["V", "1a", 0, 0, 0], ["Ga", "1d", 0.5, 0.5, 0.5], ["Ga", "2h", 0.5, 0.5, 0.0953], ["Ga", "2h", 0.5, 0.5, 0.2978]]}}, "values": {"formation_energy_eV_per_atom": -0.476, "energy_above_hull_meV_per_atom": 12, "cohesive_energy_eV_per_atom": 4.24, "band_gap_eV": 0.0, "states_at_fermi_level_per_eV_per_atom": 0.53, "unenhanced_sommerfeld_coefficient_mJ_per_K2_per_mol_of_atoms": 1.25, "density_g_per_cm3": 6.45, "volume_Å3_per_atom": 15.21, "magnetic_order": "antiferromagnetic", "kind_of_order_is_decided_in_this_method": true, "net_moment_μB_per_formula_unit": 0.0, "dimensions_of_bonding": 3, "is_polar": false, "nearest_neighbours_Å": {"V–Ga": 2.74, "Ga–Ga": 2.77, "Ti–Ti": 2.77}, "neighbours": {"Ti1": "4 Ti at 2.77 Å and 8 Ga (4 at 2.79 and 4 at 2.80 Å) [cuboctahedron]", "Ti2": "4 Ti at 2.77 Å and 8 Ga (4 at 2.79 and 4 at 2.80 Å) [cuboctahedron]", "V": "8 Ga at 2.74 Å and 4 V at 2.77 Å [cuboctahedron]", "Ga1": "4 Ga at 2.77 Å and 8 Ti at 2.80 Å [cuboctahedron]", "Ga2": "4 V at 2.74 Å, 4 Ga at 2.77 Å and 4 Ti at 2.80 Å [cuboctahedron]", "Ga3": "4 Ga at 2.77 Å and 8 Ti at 2.79 Å [cuboctahedron]"}, "shortest_distances_of_other_pairs_Å": {"Ti–V": 3.92}, "lowest_mixture_of_other_formulas": [{"formula": "TiGa", "space_group": "P4/mmm", "share_of_atoms": 0.533, "formation_energy_eV_per_atom": -0.527, "structure_is_from": "the Materials Project"}, {"formula": "Ti2Ga3", "space_group": "P4/m", "share_of_atoms": 0.333, "formation_energy_eV_per_atom": -0.507, "structure_is_from": "the Materials Project"}, {"formula": "V3Ga", "space_group": "Fm-3m", "share_of_atoms": 0.133, "formation_energy_eV_per_atom": -0.278, "structure_is_from": "our own calculations"}], "energy_above_that_mixture_meV_per_atom": 12}, "notes_on_the_results": {"notes": ["The relaxed crystal is itself among the listed phases, one from Alexandria.", "Only some starts reach its moments, and DFT often gives such a metal moments that the real one lacks, so this one's may not be real."]}, "run_times": {"relaxation_and_ground_state": ["The learned potential PET-OMat, first guess at the structure, which DFT may not use (10 atoms): 7 s on 4 vCPUs (Intel Xeon).", "r²SCAN single point, 10 runs (10 atoms): from 10 s (288 k-points, light settings) to 24 s (288 k-points, spin-polarised, light settings) on 4 vCPUs (AMD EPYC), summing to 2.4 min.", "r²SCAN single point, 6 runs (20 atoms, spin-polarised): from 13 s (144 k-points, light settings) to 21 s (162 k-points, light settings) on 16 vCPUs (AMD EPYC), summing to 1.7 min.", "r²SCAN relaxation, 5 runs (spin-polarised): from 14 s (10 atoms, 242 k-points, 5 steps) to 20 s (20 atoms, 121 k-points, 6 steps) on 16 vCPUs (AMD EPYC), summing to 79 s.", "r²SCAN single point with band energies (20 atoms, 324 k-points, bands at 92 k-points, spin-polarised): 37 s on 16 vCPUs (AMD EPYC).", "Together these used 69 vCPU-minutes."]}}